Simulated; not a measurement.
{"formula": "CaCoZnGa2", "space_group": "P4/mmm", "property": "magnetic ordering temperature, exchange couplings and magnons", "method": {"name": "r²SCAN linear response, with a classical Monte Carlo", "program": "The DFT code and UppASD 6.0.2"}, "notes": ["The spins are turned slightly, with all the electrons free to relax, and the energy is mapped on E = −Σ J e·e over pairs of unit vectors, so a positive J favours parallel spins.", "The Curie–Weiss temperature is much rougher than an ordering temperature, and can have the wrong sign where couplings compete.", "A coupling's neighbours are the number of such pairs that an atom of its first site has, on average.", "The remaining notes are on the crystal's structure and ground state.", "r²SCAN puts the magnetic metals Cr, Fe and Co too low in energy beside many of their compounds, so one that has been made can seem unstable, most of all where that element is among its competing phases.", "r²SCAN can give a metal moments that are too large, or that the real one lacks, and can choose the wrong order."], "caution": "Some of these results are doubtful; see the notes after them.", "structure": {"cell": {"a": 4.515, "c": 4.615}, "sites": [["Ca", "1a", 0, 0, 0], ["Co", "1d", 0.5, 0.5, 0.5], ["Zn", "1c", 0.5, 0.5, 0], ["Ga", "2e", 0, 0.5, 0.5]], "relaxed_in": "r²SCAN", "starting_structure": "a calculated one from the Alexandria database"}, "values": {"curie_temperature_K": 361, "mean_field_temperature_K": 473, "curie_weiss_temperature_K": 473, "model_keeps_the_order": true, "magnon_bandwidth_meV": 363, "mean_spins_with_what_they_induce_μB": {"Co": 1.09}, "chief_couplings": [{"pair": "Co–Co", "distance_Å": 4.51, "neighbours": 4, "J_meV": 20.1}, {"pair": "Co–Co", "distance_Å": 4.61, "neighbours": 2, "J_meV": 10.7}, {"pair": "Co–Co", "distance_Å": 6.38, "neighbours": 4, "J_meV": 2.3}, {"pair": "Co–Co", "distance_Å": 6.46, "neighbours": 8, "J_meV": 2.0}, {"pair": "Co–Co", "distance_Å": 7.88, "neighbours": 8, "J_meV": -0.6}]}, "ground_state": {"method": "r²SCAN", "program": "dft", "energy_above_hull_meV_per_atom": 127, "magnetic_order": "ferromagnetic"}, "notes_on_the_results": {"notes": ["In this calculation it is a metal. The moment on Ca (0.18 μB) counts as induced, and not as a spin. Induced moments are by Hirshfeld's partitioning.", "All of one atom's couplings add up to: Co +122 meV. The model fades them out between 12 and 24 Å, and each sum is of the faded ones, though the chief couplings are given whole.", "In the model this order is stable against every small turn, so no spiral, canting or other order lies lower.", "Moments this small change their size as they turn, which the model leaves out, so the temperatures may be wrong by a factor of two or more.", "The magnons are from linear spin-wave theory without anisotropy, and the stiffness D of ħω = Dq² is 1020 meV Å², the geometric mean of three principal values that run from 890 to 1100. That is an exchange stiffness A of 4.8 pJ/m. But the long waves depend too much on distant couplings for that to be given as a value. The higher magnons would be broadened by the electrons' spin flips. The model holds these small moments at a fixed size, so its magnons may be far off.", "The response is on a k-mesh of 1,024 points, with a smearing of 0.1 eV.", "A metal's distant couplings converge slowly. In our test on 142 metals of up to 16 atoms, by the force theorem, a k-mesh 1.5 times as fine, with the couplings faded out by 36 Å, changed the mean-field temperature by a median 1%. It changed those stiffnesses and magnon speeds that we would give as values by a median 3%, and one in ten by over 14%, and it reversed the order's stability against small turns in 9 of the metals."]}, "run_times": {"this_property": ["r²SCAN single point (5 atoms, 150 k-points, spin-polarised, light settings): 5 s on 4 vCPUs (AMD EPYC).", "r²SCAN single point with exchange couplings (5 atoms, 1,024 k-points, spin-polarised): 4.8 min on 4 vCPUs (Intel Xeon).", "UppASD, classical Heisenberg Monte Carlo temperature scan with the model's ground state and spin waves (1 spin and 309 couplings per cell, supercells of some thousands of spins): 4.7 min on 2 vCPUs (AMD EPYC).", "Together these used 29 vCPU-minutes."]}}